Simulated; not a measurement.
{"formula": "Cs2CrCl4", "space_group": "I4/mmm", "property": "Bader charges", "method": {"name": "r²SCAN+U+rVV10 (U = 1 eV on Cr), with Bader's analysis of the density", "program": "our DFT code", "known_error": "In our tests on over 100 crystals, our DFT code's and VASP's mean charges of an element differed by 0.01 e in the median, and by about 0.3 e at most, in perchlorates, where our DFT code's match a calculation with all the electrons."}, "notes": ["A Bader charge is not an oxidation state: in a salt it's usually smaller, and in an alloy it also counts how the atoms share the space.", "Our own script averages the atoms' charges, and gives any maximum of the density on a bond between two like atoms of a non-metal or metalloid to those atoms.", "Electrons between the atoms, as in an electride, count as an atom's unless the density has a maximum there.", "The remaining notes are on the crystal's structure and ground state.", "A real form can lie above another if it is made at high pressure or temperature. DFT can also misrank two forms, as r²SCAN puts rutile above anatase, and hcp Co above bcc.", "r²SCAN+U+rVV10 can choose the wrong magnetic order, or give one to a crystal that really has none."], "caution": "The crystal's structure or ground state is in some doubt; see the notes after the results.", "structure": {"cell": {"a": 5.114, "c": 16.462}, "sites": [["Cs", "4e", 0, 0, 0.3576], ["Cr", "2a", 0, 0, 0], ["Cl", "4c", 0, 0.5, 0], ["Cl", "4e", 0, 0, 0.1474]], "relaxed_in": "r²SCAN+U+rVV10 (U = 1 eV on Cr)", "starting_structure": "a calculated one from the Materials Project"}, "values": {"mean_charges_e": {"Cs": 0.86, "Cr": 1.39, "Cl": -0.78}, "mean_basin_volumes_Å3": {"Cs": 37.1, "Cr": 11.3, "Cl": 30.7}}, "ground_state": {"method": "r²SCAN+U+rVV10", "program": "our DFT code", "energy_above_hull_meV_per_atom": 15, "magnetic_order": "ferromagnetic", "kind_of_order_is_decided_in_this_method": false}, "notes_on_the_results": {"notes": ["The basins leave out 3% of the cell, where the density is under 0.001 electrons per bohr³.", "The remaining notes are on the crystal's structure and ground state.", "The crystal lies 15 meV per atom above another structure of this formula, one built by analogy with a form of Rb₂CrCl₄, in space group Cmce.", "The magnetic order is undecided, since the lowest states are too close to rank with confidence.", "The Cr ions lie on a symmetry axis and, by a rough count from the net moment, may have their d level partly filled, and no run started from a Jahn–Teller distortion that alternates from ion to ion. So r²SCAN+U+rVV10 could have missed a gap that needs such a distortion, or an order of the orbitals or charges.", "The crystal comes out as a metal with its U, which suits insulators: a U favours moments, and an order of charges or orbitals that would open a gap can be missed."]}, "run_times": {"this_property": ["Our DFT code, r²SCAN+U+rVV10 single point with Bader charges (7 atoms, 392 k-points, spin-polarised): 22 s on 16 vCPUs (AMD EPYC)."]}}